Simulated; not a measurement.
{"series": "Core levels of the products of the adsorption of the compounds SiX4 on amorphous Al₂O₃ with 7.2 OH per nm²", "what_changes": "the ligands", "about": "These values are gathered from the members' own records, and the series may have further members that aren't given here. A pair of members is compared in the methods that have both. The methods disagree on it if two put it in opposite orders, each by more than any stated margin, and it's otherwise too close to tell if one is within that margin. Signs are counted likewise. A percentage is null where the mean size is within the margin. Agreement between methods doesn't show that they're right.", "quantities": [{"quantity": "Si 2p3/2 binding energy from the clean face's vacuum level, in eV", "methods_and_checks": ["Plane-wave PAW DFT in VASP 6.6.1, as the difference of total energies with and without a core hole, corrected on a surface for the hole's periodic images. Each functional takes the same structure, which r²SCAN+rVV10 in our DFT code relaxed, mostly from a learned potential's proposal. Each element's binding energies are tied to one measured line, so the functionals' agreement on their size shows little, and it's their changes between members that test them. The runs have a frozen core, and on our test molecules r²SCAN's 2p shifts of Al, Si, P and S were on average 6 to 7% larger than all-electron PySCF's, by up to 0.6 eV, and some metals' were off by as large a share or more. A small shift whose initial- and final-state parts nearly cancel can be off by a larger one. A member with unlike atoms of an element gives the sort that its note names. Unless the quantity names an element, that atom can be of another element from one member to the next, as the one that binds comes first. Outside metals each face has its own zero, its vacuum level, so a change of binding energy between faces includes that of their potentials, and spectra wouldn't show it as it stands. Members can differ in their site and coverage, and their own records have the known errors."], "members": [{"member": "SiBr4", "note": "2p3/2 of Si in Br3Si, bonded to 3 Br, and to O of the surface; its sort is unchecked against measurements", "r²SCAN": 108.15, "HSE06": 108.24, "PBEsol": 107.92}, {"member": "SiI4", "note": "2p3/2 of Si in I3Si, bonded to 3 I, and to O of the surface; its sort is unchecked against measurements", "r²SCAN": 107.83, "HSE06": 107.94, "PBEsol": 107.65}], "agreement": {"margin": 0.1, "all methods": {"on_each_member's_sign": {"agree": 2, "disagree": 0}, "on_each_pair's_order": {"agree": 1, "disagree": 0}}, "HSE06 against r²SCAN": {"on_each_member's_sign": {"agree": 2, "disagree": 0}, "on_each_pair's_order": {"agree": 1, "disagree": 0}, "mean_difference": 0.1, "mean_absolute_difference_as_percent_of_the_mean_size": 0.1, "mean_absolute_difference_in_changes_between_members_as_percent_of_their_mean_size": 6.3}, "PBEsol against r²SCAN": {"on_each_member's_sign": {"agree": 2, "disagree": 0}, "on_each_pair's_order": {"agree": 1, "disagree": 0}, "mean_difference": -0.205, "mean_absolute_difference_as_percent_of_the_mean_size": 0.2, "mean_absolute_difference_in_changes_between_members_as_percent_of_their_mean_size": 15.6}}}, {"quantity": "shift of the named atom's line from the free molecule's, in eV", "methods_and_checks": ["Plane-wave PAW DFT in VASP 6.6.1, as the difference of total energies with and without a core hole, corrected on a surface for the hole's periodic images. Each functional takes the same structure, which r²SCAN+rVV10 in our DFT code relaxed, mostly from a learned potential's proposal. Each element's binding energies are tied to one measured line, so the functionals' agreement on their size shows little, and it's their changes between members that test them. The runs have a frozen core, and on our test molecules r²SCAN's 2p shifts of Al, Si, P and S were on average 6 to 7% larger than all-electron PySCF's, by up to 0.6 eV, and some metals' were off by as large a share or more. A small shift whose initial- and final-state parts nearly cancel can be off by a larger one. A member with unlike atoms of an element gives the sort that its note names. Unless the quantity names an element, that atom can be of another element from one member to the next, as the one that binds comes first. Outside metals each face has its own zero, its vacuum level, so a change of binding energy between faces includes that of their potentials, and spectra wouldn't show it as it stands. Members can differ in their site and coverage, and their own records have the known errors."], "members": [{"member": "SiBr4", "note": "2p3/2 of Si in Br3Si, bonded to 3 Br, and to O of the surface; counted from free SiBr4's Si bonded to 4 Br; its sort is unchecked against measurements", "r²SCAN": -1.5, "HSE06": -1.49, "PBEsol": -1.56}, {"member": "SiI4", "note": "2p3/2 of Si in I3Si, bonded to 3 I, and to O of the surface; counted from free SiI4's Si bonded to 4 I; its sort is unchecked against measurements", "r²SCAN": -0.97, "HSE06": -0.96, "PBEsol": -1.06}], "agreement": {"margin": 0.1, "all methods": {"on_each_member's_sign": {"agree": 2, "disagree": 0}, "on_each_pair's_order": {"agree": 1, "disagree": 0}}, "HSE06 against r²SCAN": {"on_each_member's_sign": {"agree": 2, "disagree": 0}, "on_each_pair's_order": {"agree": 1, "disagree": 0}, "mean_difference": 0.01, "mean_absolute_difference_as_percent_of_the_mean_size": 0.8, "mean_absolute_difference_in_changes_between_members_as_percent_of_their_mean_size": 0.0}, "PBEsol against r²SCAN": {"on_each_member's_sign": {"agree": 2, "disagree": 0}, "on_each_pair's_order": {"agree": 1, "disagree": 0}, "mean_difference": -0.075, "mean_absolute_difference_as_percent_of_the_mean_size": 6.1, "mean_absolute_difference_in_changes_between_members_as_percent_of_their_mean_size": 5.7}}}, {"quantity": "shift from the substrate's own line, of a surface atom that the species has changed, in eV", "methods_and_checks": ["Plane-wave PAW DFT in VASP 6.6.1, as the difference of total energies with and without a core hole, corrected on a surface for the hole's periodic images. Each functional takes the same structure, which r²SCAN+rVV10 in our DFT code relaxed, mostly from a learned potential's proposal. Each element's binding energies are tied to one measured line, so the functionals' agreement on their size shows little, and it's their changes between members that test them. The runs have a frozen core, and on our test molecules r²SCAN's 2p shifts of Al, Si, P and S were on average 6 to 7% larger than all-electron PySCF's, by up to 0.6 eV, and some metals' were off by as large a share or more. A small shift whose initial- and final-state parts nearly cancel can be off by a larger one. A member with unlike atoms of an element gives the sort that its note names. Unless the quantity names an element, that atom can be of another element from one member to the next, as the one that binds comes first. Outside metals each face has its own zero, its vacuum level, so a change of binding energy between faces includes that of their potentials, and spectra wouldn't show it as it stands. Members can differ in their site and coverage, and their own records have the known errors."], "members": [{"member": "SiBr4", "note": "2p3/2 of surface Al bonded to 4 O, and to Br of the species; its sort is unchecked against measurements", "r²SCAN": 0.53, "HSE06": 0.55, "PBEsol": 0.5}, {"member": "SiI4", "note": "1s of surface O bonded to H and Al, and to Si of the species; its sort is unchecked against measurements", "r²SCAN": 2.02, "HSE06": 2.03, "PBEsol": 1.92}], "agreement": {"margin": 0.1, "all methods": {"on_each_member's_sign": {"agree": 2, "disagree": 0}, "on_each_pair's_order": {"agree": 1, "disagree": 0}}, "HSE06 against r²SCAN": {"on_each_member's_sign": {"agree": 2, "disagree": 0}, "on_each_pair's_order": {"agree": 1, "disagree": 0}, "mean_difference": 0.015, "mean_absolute_difference_as_percent_of_the_mean_size": 1.2, "mean_absolute_difference_in_changes_between_members_as_percent_of_their_mean_size": 0.7}, "PBEsol against r²SCAN": {"on_each_member's_sign": {"agree": 2, "disagree": 0}, "on_each_pair's_order": {"agree": 1, "disagree": 0}, "mean_difference": -0.065, "mean_absolute_difference_as_percent_of_the_mean_size": 5.1, "mean_absolute_difference_in_changes_between_members_as_percent_of_their_mean_size": 4.7}}}]}